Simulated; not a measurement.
{"formula": "Sc2CoPt9", "space_group": "P4/mmm", "property": "magnetic moments under pressure", "method": {"name": "r²SCAN, from cells of slightly less and more volume with the shape and atoms relaxed, at 0 K", "program": "dft", "known_error": "In our tests of r²SCAN on three strongly magnetic metals, the net moment's fall with pressure was within 12% of the measured one in two of them, but three times too small in YFe₂, and in 29 crystals whose d ln m/d ln V was 1 or more, another meta-GGA found no magnetic order in half, and typically differed by a factor of two in the rest."}, "notes": ["The values leave out spin–orbit coupling.", "The remaining notes are on the crystal's structure and ground state.", "r²SCAN puts the magnetic metals Cr, Fe and Co too low in energy beside many of their compounds, so one that has been made can seem unstable, most of all where that element is among its competing phases.", "r²SCAN can give a metal moments that are too large, or that the real one lacks, and can choose the wrong order."], "structure": {"cell": {"a": 3.943, "c": 11.845}, "sites": [["Sc", "2g", 0, 0, 0.3306], ["Co", "1a", 0, 0, 0], ["Pt", "1c", 0.5, 0.5, 0], ["Pt", "2e", 0, 0.5, 0.5], ["Pt", "2h", 0.5, 0.5, 0.3307], ["Pt", "4i", 0, 0.5, 0.1606]], "relaxed_in": "r²SCAN", "starting_structure": "a calculated one from the Alexandria database"}, "values": {"log_moment_slope_with_log_volume": 0.43, "hydrostatic_bulk_modulus_GPa": 226}, "ground_state": {"method": "r²SCAN", "program": "dft", "energy_above_hull_meV_per_atom": 14, "magnetic_order": "antiferromagnetic"}, "notes_on_the_results": {"notes": ["With 2% less and more volume (steps of 0.02 in ln V), and the shape and atoms relaxed, in the same magnetic order, the pressure changes by +4.76 and −4.29 GPa, which is a bulk modulus of 226 GPa. Each 1% of volume changes a by 0.34% and c by 0.32%.", "The integral of the spin density's size, which is 0.30 μB per atom, changes by −0.83% when squeezed and by +0.91% when stretched, so d ln m/d ln V is 0.43."]}, "run_times": {"this_property": ["r²SCAN relaxation in a fixed cell, 5 runs (24 atoms, 324 k-points, spin-polarised): from 68 s (1 step) to 1.7 min (3 steps) on 16 vCPUs (Intel Xeon), summing to 7.6 min."]}}